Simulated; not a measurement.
{"formula": "CaNp(PO4)2", "space_group": "C2", "property": "Mössbauer parameters", "of": {"nucleus": "237Np"}, "method": {"name": "r²SCAN", "program": "dft", "known_error": "In our tests its isomer shifts missed 6 measured ones by 6 mm/s on average, of a range of 92."}, "notes": ["The parameters are for atoms at rest. They are calculated with harder PAW data than usual. Velocities are for the γ ray of 59.54 keV. They are calculated without the U, on the structure and in the magnetic order that r²SCAN+U gave. The coupling is eQVzz, for the ground level's tabulated quadrupole moment Q of +3886 mb (Stone, IAEA, INDC(NDS)-0833, 2021).", "The isomer shift is against NpAl₂, from the density at the nucleus by a straight line that is fitted to the measured shifts of 6 sites. So few sites, of which only one is in a metal, make the known error itself unsure. The one of Np(VI) was missed by 16 mm/s when it was left out of the fit. We haven't compared this nucleus's calculated couplings with measured ones.", "Spin–orbit coupling is left out, which can move the gradients at and beside Np. In our tests it moved some heavy elements' by next to nothing, and Bi's in Bi₂Se₃ by over half.", "The gradients are those of the magnetic state, whose order, uneven filling of the orbitals or slight distortion can give a site a gradient or an asymmetry that the structure's symmetry forbids.", "The remaining notes are on the crystal's structure and ground state.", "The ground state's moments on neptunium are the spins alone, without the orbital moments that spin–orbit coupling brings. The real moments on neptunium, and their order, may be quite different, or they may vanish.", "r²SCAN+U can choose the wrong magnetic order, or give one to a crystal that really has none."], "caution": "The crystal's structure or ground state is in some doubt; see the notes after the results.", "values": {"sites": {"Np": {"isomer_shift_mm_per_s": -4, "quadrupole_coupling_mm_per_s": null}}}, "structure": {"cell": {"a": 7.603, "b": 5.118, "c": 7.871, "beta": 90.07}, "sites": [["Ca", "2a", 0, 0, 0], ["Np", "2b", 0, 0.981, 0.5], ["P", "4c", 0.1161, 0.4339, 0.7477], ["O", "4c", 0.0421, 0.2431, 0.2646], ["O", "4c", 0.0564, 0.7218, 0.7329], ["O", "4c", 0.211, 0.3778, 0.9114], ["O", "4c", 0.2189, 0.3632, 0.5817]], "relaxed_in": "r²SCAN+U (U = 1 eV on Np)", "starting_structure": "a calculated one from the Open Quantum Materials Database"}, "ground_state": {"method": "r²SCAN+U", "program": "dft", "energy_above_hull_meV_per_atom": 36, "magnetic_order": "ferromagnetic", "kind_of_order_is_decided_in_this_method": false}, "notes_on_the_results": {"notes": ["At Np the calculation gives a quadrupole coupling eQVzz of −101.98 mm/s, from Vzz = −52.1 at 52° to its shortest bond (to O) and η = 0.25, with Vzz in 10²¹ V/m².", "No quadrupole coupling is given as a value, since the f shell may be partly filled, and this calculation can't be relied on for which of its orbitals are filled.", "No hyperfine field is given, since at Np it usually comes mostly from the 5f electrons' orbital moment, which needs spin–orbit coupling.", "The remaining notes are on the crystal's structure and ground state.", "The crystal lies 36 meV per atom above another structure of this formula, one from the Materials Project in space group P-1.", "The magnetic order is undecided, since the lowest states are too close to rank with confidence.", "The electrons with a U may settle in several states, and this is the lowest that a search found in this cell."]}, "run_times": {"this_property": ["r²SCAN single point (12 atoms, 60 k-points, spin-polarised): 39 s on 4 vCPUs (Intel Xeon).", "r²SCAN single point (12 atoms, 256 k-points, spin-polarised): 21 s on 16 vCPUs (AMD EPYC).", "r²SCAN single point with electric field gradients (12 atoms, 256 k-points, spin-polarised, 800 eV cutoff): 38 s on 16 vCPUs (AMD EPYC).", "Together these used 18 vCPU-minutes."]}}